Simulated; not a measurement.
{"formula": "LaY5S6", "space_group": "C2/m", "property": "orbital make-up of the electronic states", "method": {"name": "r²SCAN, with Löwdin's projections of the states", "program": "our DFT code", "known_error": "In our tests on 61 crystals, our DFT code and VASP agreed within 0.05 eV on a centre and 1 point on a share nine times in ten, but another choice of orbitals often changes a share by 10 to 60% of itself, and typically moves a centre by 0.1 eV, or by 0.3 for an early metal's d and 0.7 for a metal's p."}, "notes": ["Our DFT code projects the states on free atoms' orbitals, made orthogonal by Löwdin's method, and our own script averages over energy, so counts and shares are approximate.", "A shell's centre is the mean energy of the middle 80% of its filled states, over all its element's atoms, and its marks are the means around their 10% and 90% points. Its count includes its share of the bonds, so a formally empty shell has one too.", "Energies are from the Fermi level, and states are counted down to −12 eV, or −17 for La 5d, Y 4d and S 3p. A shell may have gaps between its marks, so its centre is a mean and needn't be a level. Weight in a distant band can pull a mark far out, and the centre too.", "Densities of states are of both spins, and are converged to about 5%, except beside narrow peaks and in dips. Those at the Fermi level are averaged over about 0.1 eV, so beside a steep edge they take in its tail.", "The rest of the states lies in shells that aren't named, such as most elements' outer s, or in no orbital, as between the atoms. Most metals' empty p shells aren't projected on, so their neighbours' counts and shares take in part of that weight.", "The d shells of La and Y are wide enough to take in part of the neighbours' states, so their weight in the filled states and at the Fermi level can be too high.", "The f shell of La is empty in the free atom, so its count is mixed in from other states, and its weight in the filled states and at the Fermi level depends much on the projection."], "values": {"filled_shells": {"La 5d": {"electrons_per_atom": 2.3, "centre_eV": null, "lower_mark_eV": null, "upper_mark_eV": -0.3}, "La 4f": {"electrons_per_atom": 0.2, "centre_eV": -2.58, "lower_mark_eV": -5.7, "upper_mark_eV": -0.1}, "Y 4d": {"electrons_per_atom": 2.1, "centre_eV": null, "lower_mark_eV": null, "upper_mark_eV": -0.3}, "S 3p": {"electrons_per_atom": 4.6, "centre_eV": -5.41, "lower_mark_eV": -6.5, "upper_mark_eV": -4.5}}, "states_at_the_fermi_level_per_eV_per_atom": 0.48, "mean_states_per_eV_per_atom_in_ranges_from_the_fermi_level": {"−1.5 to 0 eV": 0.29, "−0.3 to 0 eV": 0.43, "0 to 0.3 eV": 0.51, "0 to 1.5 eV": 0.64}, "shares_at_the_fermi_level_percent": {"Y 4d": 66, "La 5d": 14, "S 3p": 8, "La 4f": 4, "the rest": 8}, "states_at_the_fermi_level_per_eV_per_atom_of_its_element": {"La 5d": 0.8, "La 4f": 0.22, "Y 4d": 0.76, "S 3p": 0.077}}, "structure": {"cell": {"a": 6.844, "b": 11.863, "c": 6.841, "beta": 109.5}, "sites": [["La", "2a", 0, 0, 0], ["Y", "2d", 0, 0.5, 0.5], ["Y", "4g", 0, 0.3338, 0], ["Y", "4h", 0, 0.1623, 0.5], ["S", "4i", 0.2599, 0, 0.7456], ["S", "8j", 0.2418, 0.3273, 0.7423]], "relaxed_in": "r²SCAN", "starting_structure": "a calculated one from the Alexandria database"}, "ground_state": {"method": "r²SCAN", "program": "our DFT code", "energy_above_hull_meV_per_atom": 11, "magnetic_order": "none"}, "notes_on_the_results": {"notes": ["Part of La 5d lies far down, among the s bands, which pull its lower mark down to −11.3 eV, and can pull its centre too, which comes out at −3.88 eV, so neither is given as a value.", "Part of Y 4d lies far down, among the s bands, which pull its lower mark down to −11.1 eV, and can pull its centre too, which comes out at −4.02 eV, so neither is given as a value.", "Within 1.5 eV of the Fermi level the density of states, per eV and atom and averaged over about 0.1 eV, is highest (0.99) at the upper end of that range. Within 1.5 eV of the Fermi level it is lowest (0.15) at the lower end of that range."]}, "run_times": {"this_property": ["Our DFT code, r²SCAN single point with density of states (12 atoms, 6×6×6 k-mesh, 1,440-point k-mesh for the density of states): 45 s on 16 vCPUs (AMD EPYC)."]}}